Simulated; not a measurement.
{"formula": "Li2CrTiSe4", "space_group": "P2/m", "property": "orbital make-up of the electronic states", "method": {"name": "r²SCAN, with Löwdin's projections of the states", "program": "our DFT code", "known_error": "In our tests on 61 crystals, our DFT code and VASP agreed within 0.05 eV on a centre and 1 point on a share nine times in ten, but another choice of orbitals often changes a share by 10 to 60% of itself, and typically moves a centre by 0.1 eV, or by 0.3 for an early metal's d and 0.7 for a metal's p."}, "notes": ["Our DFT code projects the states on free atoms' orbitals, made orthogonal by Löwdin's method, and our own script averages over energy, so counts and shares are approximate.", "A shell's centre is the mean energy of the middle 80% of its filled states, over all its element's atoms, and its marks are the means around their 10% and 90% points. Its count includes its share of the bonds, so a formally empty shell has one too.", "Energies are from the Fermi level, and states are counted down to −17 eV. A shell may have gaps between its marks, so its centre is a mean and needn't be a level. Weight in a distant band can pull a mark far out, and the centre too.", "Densities of states are of both spins, and are converged to about 5%, except beside narrow peaks and in dips. Those at the Fermi level are averaged over about 0.1 eV, so beside a steep edge they take in its tail.", "The rest of the states lies in shells that aren't named, such as most elements' outer s, or in no orbital, as between the atoms. Most metals' empty p shells aren't projected on, so their neighbours' counts and shares take in part of that weight.", "These states are calculated without spin–orbit coupling, which would split Se 4p.", "The remaining notes are on the crystal's structure and ground state.", "Without a U, r²SCAN can turn an insulating sulfide or selenide with moments into a metal, as r²SCAN did GaV₄S₈ in our tests, though most such metals had no gap in HSE06 either.", "r²SCAN can give a metal moments that are too large, or that the real one lacks, and can choose the wrong order."], "caution": "The crystal's structure or ground state is in some doubt; see the notes after the results.", "values": {"filled_shells": {"Cr 3d": {"electrons_per_atom": 4.7, "centre_eV": -2.92, "lower_mark_eV": -5.2, "upper_mark_eV": -1.7}, "Ti 3d": {"electrons_per_atom": 2.7, "centre_eV": -2.6, "lower_mark_eV": -6.7, "upper_mark_eV": -0.2}, "Se 4p": {"electrons_per_atom": 4.9, "centre_eV": -3.57, "lower_mark_eV": -5.3, "upper_mark_eV": -1.9}}, "states_at_the_fermi_level_per_eV_per_atom": 0.28, "mean_states_per_eV_per_atom_in_ranges_from_the_fermi_level": {"−1.5 to 0 eV": 0.17, "−0.3 to 0 eV": 0.34, "0 to 0.3 eV": 0.28, "0 to 1.5 eV": 0.49}, "shares_at_the_fermi_level_percent": {"Ti 3d": 70, "Se 4p": 16, "Cr 3d": 10, "the rest": 4}, "states_at_the_fermi_level_per_eV_per_atom_of_its_element": {"Cr 3d": 0.22, "Ti 3d": 1.55, "Se 4p": 0.091}}, "structure": {"cell": {"a": 6.481, "b": 3.706, "c": 6.665, "beta": 108.8}, "sites": [["Li", "1a", 0, 0, 0], ["Li", "1e", 0.5, 0.5, 0], ["Cr", "1f", 0, 0.5, 0.5], ["Ti", "1g", 0.5, 0, 0.5], ["Se", "2m", 0.2385, 0, 0.7283], ["Se", "2n", 0.2509, 0.5, 0.2684]], "relaxed_in": "r²SCAN", "starting_structure": "a calculated one from the Alexandria database"}, "ground_state": {"method": "r²SCAN", "program": "our DFT code", "energy_above_hull_meV_per_atom": 33, "magnetic_order": "ferromagnetic", "kind_of_order_is_decided_in_this_method": false}, "notes_on_the_results": {"notes": ["Within 1.5 eV of the Fermi level the density of states, per eV and atom and averaged over about 0.1 eV, is highest (0.77) at +0.95 eV. Unaveraged, it is under 0.002, as in a gap or a very light band, from about −0.88 to −0.43 eV.", "The remaining notes are on the crystal's structure and ground state.", "The magnetic order is undecided, since the lowest states are too close to rank with confidence.", "The gap depends on the order: in r²SCAN and on the same k-points, another state, with opposed spins and no net moment, has a gap of 0.27 eV."]}, "run_times": {"this_property": ["Our DFT code, r²SCAN single point with density of states (8 atoms, 768 k-points, 4,851-point k-mesh for the density of states, spin-polarised): 7.3 min on 16 vCPUs (Intel Xeon)."]}}